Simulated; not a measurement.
{"formula": "CaUSbO2", "space_group": "I4mm", "property": "orbital make-up of the electronic states", "method": {"name": "r²SCAN, with Löwdin's projections of the states", "program": "our DFT code", "known_error": "In our tests on 61 crystals, our DFT code and VASP agreed within 0.05 eV on a centre and 1 point on a share nine times in ten, but another choice of orbitals often changes a share by 10 to 60% of itself, and typically moves a centre by 0.1 eV, or by 0.3 for an early metal's d and 0.7 for a metal's p."}, "notes": ["Our DFT code projects the states on free atoms' orbitals, made orthogonal by Löwdin's method, and our own script averages over energy, so counts and shares are approximate.", "A shell's centre is the mean energy of the middle 80% of its filled states, over all its element's atoms, and its marks are the means around their 10% and 90% points. Its count includes its share of the bonds, so a formally empty shell has one too.", "What a shell has below the lowest energy that is counted, as in the 2s bands of N, O and F, is left out, so its count can be short.", "Energies are from the Fermi level, and states are counted down to −12 eV, or −17 for Sb 5s. A shell may have gaps between its marks, so its centre is a mean and needn't be a level. Weight in a distant band can pull a mark far out, and the centre too.", "In reality the 5f states of U are much changed by spin–orbit coupling and by correlation, which are left out, so their figures are only a rough guide.", "Densities of states are of both spins, and are converged to about 5%, except beside narrow peaks and in dips. Those at the Fermi level are averaged over about 0.1 eV, so beside a steep edge they take in its tail.", "The rest of the states lies in shells that aren't named, such as most elements' outer s, or in no orbital, as between the atoms. Most metals' empty p shells aren't projected on, so their neighbours' counts and shares take in part of that weight.", "The empty d shell of Ca is projected on for the shares, and not for the counts.", "The d shells of Ca and U are wide enough to take in part of the neighbours' states, so their weight in the filled states and at the Fermi level can be too high.", "These states are calculated without spin–orbit coupling, which would split Sb 5p.", "The remaining notes are on the crystal's structure and ground state.", "A partly filled 5f shell has several states in r²SCAN, and a calculation can end in one that is up to 0.1 eV per atom above the lowest, with another gap and another ranking of the magnetic orders. In our tests, r²SCAN's volumes for metals with moments on uranium ran from 4% too small to 7% too large.", "DFT can miss strong correlation in the 5f bands of uranium, so the real states at the Fermi level may be quite different.", "Without a U, r²SCAN can turn an insulating oxide or halide with moments into a metal.", "r²SCAN can give a metal moments that are too large, or that the real one lacks, and can choose the wrong order."], "caution": "The crystal's structure or ground state is in some doubt; see the notes after the results.", "structure": {"cell": {"a": 3.884, "c": 13.111}, "sites": [["Ca", "2a", 0, 0, 0], ["U", "2a", 0, 0, 0.322], ["Sb", "2a", 0, 0, 0.6606], ["O", "4b", 0, 0.5, 0.3986]], "relaxed_in": "r²SCAN", "starting_structure": "a calculated one from the Alexandria database"}, "values": {"filled_shells": {"U 6d": {"electrons_per_atom": 1.8, "centre_eV": -4.98, "lower_mark_eV": -7.8, "upper_mark_eV": -1.3}, "U 5f": {"electrons_per_atom": 2.8, "centre_eV": -1.66, "lower_mark_eV": -5.3, "upper_mark_eV": -0.3}, "Sb 5s": {"electrons_per_atom": 1.7, "centre_eV": -8.89, "lower_mark_eV": -9.5, "upper_mark_eV": -6.6}, "Sb 5p": {"electrons_per_atom": 3.9, "centre_eV": -1.91, "lower_mark_eV": -3.4, "upper_mark_eV": -0.7}, "O 2p": {"electrons_per_atom": 4.8, "centre_eV": -5.14, "lower_mark_eV": -6.2, "upper_mark_eV": -3.9}}, "states_at_the_fermi_level_per_eV_per_atom": 0.3, "mean_states_per_eV_per_atom_in_ranges_from_the_fermi_level": {"−1.5 to 0 eV": 0.44, "−0.3 to 0 eV": 0.25, "0 to 0.3 eV": 0.33, "0 to 1.5 eV": 1.04}, "shares_at_the_fermi_level_percent": {"U 5f": 53, "Sb 5p": 30, "U 6d": 6, "Ca 3d": 3, "O 2p": 3, "Sb 5s": 2, "the rest": 3}, "states_at_the_fermi_level_per_eV_per_atom_of_its_element": {"Ca 3d": 0.051, "U 6d": 0.085, "U 5f": 0.78, "Sb 5s": 0.025, "Sb 5p": 0.45, "O 2p": 0.024}}, "ground_state": {"method": "r²SCAN", "program": "our DFT code", "energy_above_hull_meV_per_atom": 31, "magnetic_order": "antiferromagnetic", "kind_of_order_is_decided_in_this_method": false}, "notes_on_the_results": {"notes": ["Within 1.5 eV of the Fermi level the density of states, per eV and atom and averaged over about 0.1 eV, is highest (2.46) at +1.25 eV. Within 1.5 eV of the Fermi level it is lowest (0.24) at −0.20 eV.", "The remaining notes are on the crystal's structure and ground state.", "The ground state's moments on uranium are the spins alone, without the orbital moments that spin–orbit coupling brings. The real moments on uranium, and their order, may be quite different, and in many such metals they vanish.", "The magnetic order is undecided, since the lowest states are too close to rank with confidence.", "In its magnetic order, a distortion shifts atoms by up to 0.02 Å, which is averaged out in the structure that is given.", "Spin–orbit coupling takes the ground state's density of states at the Fermi level from 0.30 to 0.37 per eV per atom."]}, "run_times": {"this_property": ["Our DFT code, r²SCAN single point with density of states, 2 runs (20 atoms, 10×10×10 k-mesh, 18×18×18 k-mesh for the density of states, spin-polarised): 32 to 53 min each on 32 vCPUs (Intel Xeon).", "Of these, the runs added for the analysis of the shells (methods run: r²SCAN) used 29 vCPU-hours.", "Of these, the runs added for the analysis of the Fermi level (methods run: r²SCAN) used 17 vCPU-hours.", "A calculation may also rest on runs that weren't added for it."]}}